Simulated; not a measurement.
{"series": "Wet etching by HF, with 3 further water molecules: M(OH)–OMOH", "what_changes": "the element M", "about": "These values are gathered from the members' own records, and the series may have further members that aren't given here. A pair of members is compared in the methods that have both. The methods disagree on it if two put it in opposite orders, each by more than any stated margin, and it's otherwise too close to tell if one is within that margin. Signs are counted likewise. A percentage is null where the mean size is within the margin. Agreement between methods doesn't show that they're right.", "quantities": [{"quantity": "the free-energy barrier at 25 °C, in kJ/mol, as the largest rise from the separate reactants, their complex or an intermediate", "methods_and_checks": ["Each cluster is a free molecule, whose name gives the bond that breaks after a dash, or as atoms 1 and 2 of its SMILES, and one step's rate isn't a film's etch rate. The functionals' values are def2-TZVPD single points by PySCF 2.15.1, in SMD water unless another continuum is named, on B3LYP-D4's structures, which a learned potential proposed, and with B3LYP-D4's vibrations. Any CCSD(T) is Psi4 1.11's DLPNO, with MP2's correction to the basis limit and ωB97M-V's solvation. The separate reactants are the cluster alone, and the etchant with its waters, each at 1 mol/L but for water, which is pure. Every method's barrier is along the path whose top is the lowest found by ωB97M-V, though it may start from a minimum beside that path, and every method's highest free energy is on that same path, which needn't be the lowest by the other methods. These calculations missed their check against measurements. ωB97M-V's barriers are 13 kJ/mol (17%) off on average for molecules in water, and order 49 of 53 clearly different pairs rightly, but its differences are about as far off as the measured ones are large. Against films' etch rates it's 27 kJ/mol (30%) off for Si, Ge and their compounds, and 44 (54%) too low for metals' oxides. It orders only 24 of 35 clear pairs of films rightly, and wrongly makes nitride faster than silica in dilute HF, and Ge slower than Si in H₂O₂.", {"for": ["Sn(OH)–OSnOH"], "about": "A metal starts with at most four neighbours here, fewer than it has in many solids, and so may react far more easily than its film. Its levels include its uptake of water, which is taken to be fast, so they aren't like for like with a nonmetal's. It can take up only the case's own few waters, which it shares with any second metal, so it may still have too few."}]}, {"quantity": "the path's highest free energy above the separate reactants at 25 °C, in kJ/mol", "methods_and_checks": ["Each cluster is a free molecule, whose name gives the bond that breaks after a dash, or as atoms 1 and 2 of its SMILES, and one step's rate isn't a film's etch rate. The functionals' values are def2-TZVPD single points by PySCF 2.15.1, in SMD water unless another continuum is named, on B3LYP-D4's structures, which a learned potential proposed, and with B3LYP-D4's vibrations. Any CCSD(T) is Psi4 1.11's DLPNO, with MP2's correction to the basis limit and ωB97M-V's solvation. The separate reactants are the cluster alone, and the etchant with its waters, each at 1 mol/L but for water, which is pure. Every method's barrier is along the path whose top is the lowest found by ωB97M-V, though it may start from a minimum beside that path, and every method's highest free energy is on that same path, which needn't be the lowest by the other methods. These calculations missed their check against measurements. ωB97M-V's barriers are 13 kJ/mol (17%) off on average for molecules in water, and order 49 of 53 clearly different pairs rightly, but its differences are about as far off as the measured ones are large. Against films' etch rates it's 27 kJ/mol (30%) off for Si, Ge and their compounds, and 44 (54%) too low for metals' oxides. It orders only 24 of 35 clear pairs of films rightly, and wrongly makes nitride faster than silica in dilute HF, and Ge slower than Si in H₂O₂.", {"for": ["Sn(OH)–OSnOH"], "about": "A metal starts with at most four neighbours here, fewer than it has in many solids, and so may react far more easily than its film. Its levels include its uptake of water, which is taken to be fast, so they aren't like for like with a nonmetal's. It can take up only the case's own few waters, which it shares with any second metal, so it may still have too few."}]}, {"quantity": "the free energy of the whole reaction with the neutral reagent, between separate molecules with no explicit water at 25 °C, in kJ/mol", "methods_and_checks": ["Each cluster is a free molecule, whose name gives the bond that breaks after a dash, or as atoms 1 and 2 of its SMILES, and one step's rate isn't a film's etch rate. The functionals' values are def2-TZVPD single points by PySCF 2.15.1, in SMD water unless another continuum is named, on B3LYP-D4's structures, which a learned potential proposed, and with B3LYP-D4's vibrations. Any CCSD(T) is Psi4 1.11's DLPNO, with MP2's correction to the basis limit and ωB97M-V's solvation. The separate reactants are the cluster alone, and the etchant with its waters, each at 1 mol/L but for water, which is pure.", "Against eight measured equilibria, ωB97M-V's net reactions are 28 kJ/mol (109%) too favourable for the four in which HF replaces a borate's OH, and 6 (47%) off on average for the rest.", "Against the NBS tables (Wagman et al., J. Phys. Chem. Ref. Data 11, Suppl. 2, 1982), ωB97M-V in SMD hydrates a lone HF 14 kJ/mol (43%) too weakly, and a water 4 kJ/mol (16%) too strongly, which by itself makes the side with HF too high."], "members": [{"member": "Ge(OH)–OGeOH", "ωB97M-V": -41.4, "PBE0-D3(BJ)": -36.1, "r²SCAN-D4": -40.1, "LC-ωPBE-D3(BJ)": -39.9, "CCSD(T)": -31.9, "ωB97M-V in C-PCM": -30.8}, {"member": "Sn(OH)–OSnOH", "ωB97M-V": -56.8, "PBE0-D3(BJ)": -52.0, "r²SCAN-D4": -55.1, "LC-ωPBE-D3(BJ)": -56.0, "CCSD(T)": -45.9, "ωB97M-V in C-PCM": -39.9}], "agreement": {"margin": 4.0, "all methods": {"on_each_member's_sign": {"agree": 2, "disagree": 0}, "on_each_pair's_order": {"agree": 1, "disagree": 0}}, "PBE0-D3(BJ) against ωB97M-V": {"on_each_member's_sign": {"agree": 2, "disagree": 0}, "on_each_pair's_order": {"agree": 1, "disagree": 0}, "mean_difference": 5.05, "mean_absolute_difference_as_percent_of_the_mean_size": 10.3, "mean_absolute_difference_in_changes_between_members_as_percent_of_their_mean_size": 3.2}, "r²SCAN-D4 against ωB97M-V": {"on_each_member's_sign": {"agree": 2, "disagree": 0}, "on_each_pair's_order": {"agree": 1, "disagree": 0}, "mean_difference": 1.5, "mean_absolute_difference_as_percent_of_the_mean_size": 3.1, "mean_absolute_difference_in_changes_between_members_as_percent_of_their_mean_size": 2.6}, "LC-ωPBE-D3(BJ) against ωB97M-V": {"on_each_member's_sign": {"agree": 2, "disagree": 0}, "on_each_pair's_order": {"agree": 1, "disagree": 0}, "mean_difference": 1.15, "mean_absolute_difference_as_percent_of_the_mean_size": 2.3, "mean_absolute_difference_in_changes_between_members_as_percent_of_their_mean_size": 4.5}, "CCSD(T) against ωB97M-V": {"on_each_member's_sign": {"agree": 2, "disagree": 0}, "on_each_pair's_order": {"agree": 1, "disagree": 0}, "mean_difference": 10.2, "mean_absolute_difference_as_percent_of_the_mean_size": 20.8, "mean_absolute_difference_in_changes_between_members_as_percent_of_their_mean_size": 9.1}, "ωB97M-V in C-PCM against ωB97M-V": {"on_each_member's_sign": {"agree": 2, "disagree": 0}, "on_each_pair's_order": {"agree": 1, "disagree": 0}, "mean_difference": 13.7, "mean_absolute_difference_as_percent_of_the_mean_size": 28.0, "mean_absolute_difference_in_changes_between_members_as_percent_of_their_mean_size": 40.9}}}]}